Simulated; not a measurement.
{"formula": "YScCu2As4", "space_group": "P4mm", "property": "optical response and colour of a metal", "method": {"name": "r²SCAN", "program": "dft", "known_error": "In our tests on 21 metals, its reflectance near 633 nm missed the measured one by 4 percentage points in the median, but by 19 to 28 in copper, TiN and AuAl₂, and in an earlier test by 38 in VN."}, "notes": ["The spectrum is that of independent particles, without local fields or spin–orbit coupling. The free electrons' damping isn't calculated, but taken as 0.1 eV. The transitions between bands are smeared by 0.1 eV, and their lifetimes, which would smooth peaks and dips, are left out.", "A reflectance is a flat surface's at normal incidence, and the colour is that of its mirror reflection in daylight. They and ε are means over polarisations. The film is free-standing and has that mean ε, and the sunlight is AM1.5G. The sphere is far smaller than the wavelength, and a value for a range is a mean over photon energy.", "r²SCAN puts the filled d bands of Cu too high, so any transitions from them begin too low, in a true metal by some tenths of an eV.", "The lowest plasmon is taken as the first energy at which ε₁ rises through zero with an ε₂ under 2, or under 5 if that zero is sharp. The strongest peak of energy loss can lie far higher. Over 8 eV ε₁ often grazes zero, so the plasmon can be many eV wide, and another zero could have counted. Its energy hasn't been tested against measurement."], "values": {"unscreened_plasma_energy_of_free_electrons_eV": 5.14, "least_unscreened_plasma_energy_over_polarisations_eV": 1.42, "polarisation_of_plasmon_and_onset": "across c", "lowest_plasmon_eV": 17.19, "interband_onset_eV": null, "reflectance_percent": {"450 nm": 45, "550 nm": 47, "633 nm": 50, "650 nm": 51}, "permittivity_at_633_nm": {"ε1": 2.7, "ε2": 14}, "interband_ε2": {"0.5 eV": 31, "0.75 eV": 23, "1 eV": 15, "1.25 eV": 14, "1.5 eV": 17, "2 eV": 14, "3 eV": 15, "5 eV": 8.6}, "colour_CIELAB": {"L*": 74, "a*": 2, "b*": 2, "C*": 3}, "sunlight_absorbed_by_an_opaque_piece_percent": 44, "daylight_through_a_10_nm_film_percent": 29, "width_of_hyperbolic_range_eV": 0.72, "absorption_of_a_small_sphere_in_water_um2_per_um3": {"400 to 700 nm": 15, "700 to 1350 nm": 5.5}, "mean_interband_ε2_from_800_to_2500_nm": 19}, "structure": {"cell": {"a": 3.828, "c": 9.723}, "sites": [["Y", "1a", 0, 0, 0], ["Sc", "1b", 0.5, 0.5, 0.4658], ["Cu", "2c", 0.5, 0, 0.7248], ["As", "1a", 0, 0, 0.5629], ["As", "1b", 0.5, 0.5, 0.8882], ["As", "2c", 0.5, 0, 0.2419]], "relaxed_in": "r²SCAN", "starting_structure": "a calculated one from the Open Quantum Materials Database"}, "ground_state": {"method": "r²SCAN", "program": "dft", "energy_above_hull_meV_per_atom": 14, "magnetic_order": "none"}, "notes_on_the_results": {"notes": ["The free electrons' plasma energy is 5.14 eV (6.2 across c and 1.4 along c). The plasmon is given for light polarised across c, where the crystal conducts best. That polarisation's ε₁ first rises through zero at 2.19 eV, but with an ε₂ of 12 that is too damped to count as a plasmon. The lowest zero that is sharp, or has little loss, is the plasmon at 17.19 eV.", "Up to 8 eV, the mean ε₂ of the transitions between bands has a local peak of 18 at 1.6 eV. For light polarised across c, the ε₂ of the transitions between bands is already over 1 at 0.3 eV, the lowest energy that is looked at, so no onset is given. A clear window, in which it stays under 1 just above the plasmon, is looked for only where the plasmon lies under 5 eV.", "At 633 nm, by axis, ε is −3.3 + 13i across c and 15 + 17i along c. Depending on the polarisation, it reflects 53% across c and 46% along c, a contrast of 6 points by the unrounded values.", "The absorption of a small sphere of it in water has no strong, clear peak between 0.5 and 5 eV, but rises to 59 μm² per μm³ by 5 eV. The sphere's plasmon needs ε₁ near −3.5 and a small ε₂.", "From 0.47 eV to 1.19 eV the crystal is hyperbolic: ε₁ is negative for one polarisation and positive for another, and in both larger in size than ε₂. The loss matters least at 0.84 eV, where ε is −50 + 28i across c and 19 + 11i along c. Its lower end is set by the positive ε₁, and just beyond it ε is 15 + 15i along c. Its upper end is set by the negative ε₁, and just beyond it ε is −16 + 16i across c."]}, "run_times": {"this_property": ["r²SCAN single point with independent-particle optics (8 atoms, 384 k-points, 192-point k-mesh for the optics, 115 bands, k·p interpolation between the k-points): 97 s on 4 vCPUs (AMD EPYC)."]}}